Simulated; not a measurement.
{"formula": "TiRuZn", "space_group": "I4mm", "property": "relaxed structure and formation energy", "method": {"name": "r²SCAN", "program": "dft", "known_error": "On alloys and other crystals with few anions or none in our tests, it missed measured formation enthalpies by 0.05 eV per atom and volumes by 1.5% on average. Its competing phases and elements may have used any of our builds. Put on one zero, their energies agreed within 0.13 meV per atom in nine of ten, but about one magnetic run in fifty ended in another state."}, "notes": ["A learned potential took the relaxation's first steps, and DFT finished it. No distortion of lower symmetry was looked for, except any that an order of spins or orbitals brings, so the crystal may be unstable against one.", "The hull is built from a list of measured and predicted phases of these elements, in the same method. Most of those were relaxed by a learned potential and then loosely by DFT, which in a few left the potential's cell as it was.", "In our tests the cohesive energies of 22 transition metals missed by 0.4 eV per atom on average, and a compound carries its elements' errors in proportion.", "The formation energy is relative to ω-Ti (lower in r²SCAN than its usual form), hcp Ru and hcp Zn.", "Our list of phases has no other structure of this formula, so none was compared.", "In an intermetallic compound, boride, carbide or silicide of a transition metal, the gap in r²SCAN can be too wide as well as too narrow."], "caution": "Some of these results are doubtful; see the notes after them.", "structure": {"cell": {"a": 3.178, "c": 8.524}, "sites": [["Ti", "2a", 0, 0, 0], ["Ru", "2a", 0, 0, 0.351], ["Zn", "2a", 0, 0, 0.6798]], "relaxed_in": "r²SCAN", "before_relaxation": {"source": "a calculated one from the Alexandria database", "space_group": "I4mm", "cell": {"a": 3.203, "c": 8.604}, "sites": [["Ti", "2a", 0, 0, 0], ["Ru", "2a", 0, 0, 0.3534], ["Zn", "2a", 0, 0, 0.6803]]}}, "values": {"formation_energy_eV_per_atom": -0.505, "energy_above_hull_meV_per_atom": 68, "cohesive_energy_eV_per_atom": 4.66, "band_gap_eV": 0.31, "gap_is_direct": false, "least_direct_gap_eV": 0.74, "density_g_per_cm3": 8.27, "volume_Å3_per_atom": 14.35, "magnetic_order": "none", "dimensions_of_bonding": 3, "is_polar": true, "nearest_neighbours_Å": {"Ti–Ru": 2.58, "Ru–Zn": 2.68}, "neighbours": {"Ti": "5 Ru (4 at 2.58 and 1 at 2.99 Å), 5 Zn (4 at 2.72 and 1 at 2.73 Å) and 4 Ti at 3.18 Å", "Ru": "5 Ti (4 at 2.58 and 1 at 2.99 Å), 5 Zn (4 at 2.68 and 1 at 2.80 Å) and 4 Ru at 3.18 Å", "Zn": "5 Ru (4 at 2.68 and 1 at 2.80 Å), 5 Ti (4 at 2.72 and 1 at 2.73 Å) and 4 Zn at 3.18 Å"}, "lowest_mixture_of_other_formulas": [{"formula": "TiRu", "space_group": "Pm-3m", "share_of_atoms": 0.583, "formation_energy_eV_per_atom": -0.839, "structure_is_from": "the Materials Project"}, {"formula": "RuZn6", "space_group": "Fm-3m", "share_of_atoms": 0.292, "formation_energy_eV_per_atom": -0.162, "structure_is_from": "OQMD"}, {"formula": "TiZn2", "space_group": "P6_3/mmc", "share_of_atoms": 0.125, "formation_energy_eV_per_atom": -0.29, "structure_is_from": "the Materials Project"}], "energy_above_that_mixture_meV_per_atom": 68}, "notes_on_the_results": {"notes": ["With a gap as narrow as this crystal's, r²SCAN can put the wrong valley lowest, as it does in Ge.", "No moments survive from a start with parallel spins.", "The band gap is indirect, from the zone-boundary point k = (0.5, 0, 0.5) to a point near k = (0.41, 0.27, 0). The least direct gap lies at the zone-boundary point k = (0.5, 0.5, 0.5). Here k is in the reciprocal axes of the conventional cell."]}, "run_times": {"relaxation_and_ground_state": ["The learned potential PET-MAD, first guess at the structure, which DFT may not use (3 atoms): 11 s on 4 vCPUs (Intel Xeon).", "r²SCAN single point, 3 runs (3 atoms): from 7 s (1,152 k-points) to 8 s (200 k-points, spin-polarised) on 4 vCPUs (Intel Xeon), summing to 22 s.", "r²SCAN relaxation (3 atoms, 400 k-points, 6 steps): 9 s on 4 vCPUs (Intel Xeon).", "r²SCAN single point with band energies, 3 runs (3 atoms, 512 k-points): from 6 s (bands at 17 k-points) to 15 s (bands at 286 k-points) on 4 vCPUs, summing to 29 s.", "Together these used 4.7 vCPU-minutes."]}}